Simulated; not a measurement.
{"formula": "KCdNpCl6", "space_group": "P-31c", "property": "electric field gradients and quadrupole couplings", "method": {"name": "r²SCAN+U (U = 1 eV on Np)", "program": "dft", "known_error": "In our tests on 74 crystals, none a known magnet or with a U, 83 quadrupole couplings lay typically 10% from the measured ones, but small ones can be far off, and in four salts with nearly degenerate d orbitals Fe's Mössbauer splittings were mostly 1.6 to 3 times too large."}, "notes": ["The gradients are for atoms at rest. Vzz is the tensor's principal value of largest size. A coupling is the size of eQVzz/h, for the isotope's tabulated quadrupole moment Q (Stone, IAEA, INDC(NDS)-0833, 2021).", "Spin–orbit coupling is left out, which can move the gradients at and beside Np. In our tests it moved some heavy elements' by next to nothing, and Bi's in Bi₂Se₃ by over half.", "The gradients are those of the magnetic state, whose order, uneven filling of the orbitals or slight distortion can give a site a gradient or an asymmetry that the structure's symmetry forbids. Where it makes a site's atoms differ, the largest is given. An NQR line leaves out the hyperfine field of that order, which would split it.", "The remaining notes are on the crystal's structure and ground state.", "The ground state's moments on neptunium are the spins alone, without the orbital moments that spin–orbit coupling brings. The real moments on neptunium, and their order, may be quite different, or they may vanish.", "With spin–orbit coupling a gap in r²SCAN+U is usually too narrow, so it needn't be nearer the real one than the gap without.", "r²SCAN+U can choose the wrong magnetic order, or give one to a crystal that really has none."], "caution": "Some of these results are doubtful; see the notes after them.", "structure": {"cell": {"a": 7.071, "c": 13.266}, "sites": [["K", "2b", 0, 0, 0], ["Cd", "2c", "1/3", "2/3", 0.25], ["Np", "2d", "2/3", "1/3", 0.25], ["Cl", "12i", 0.0134, 0.3713, 0.1372]], "relaxed_in": "r²SCAN+U (U = 1 eV on Np)", "starting_structure": "a calculated one from the Alexandria database"}, "values": {"sites": {"K": {"Vzz_1e21_V_per_m2": -0.123, "asymmetry": 0.0, "isotope": "39K", "quadrupole_coupling_size_MHz": 0.18, "highest_NQR_line_MHz": 0.09}, "Cd": {"Vzz_1e21_V_per_m2": 0.46, "asymmetry": 0.0}, "Np": {"Vzz_1e21_V_per_m2": null}, "Cl": {"Vzz_1e21_V_per_m2": -5.22, "asymmetry": 0.88, "Vzz_axis": "at 89° to its shortest bond (to Cd)", "isotope": "35Cl", "quadrupole_coupling_size_MHz": 10.3, "highest_NQR_line_MHz": 5.78}}}, "ground_state": {"method": "r²SCAN+U", "program": "dft", "energy_above_hull_meV_per_atom": 49, "magnetic_order": "ferromagnetic", "kind_of_order_is_decided_in_this_method": false}, "notes_on_the_results": {"notes": ["In 10²¹ V/m², Vzz comes out as +14.5 (asymmetry 0.00) at Np. That isn't given as a value, since the f shell may be partly filled, and this calculation can't be relied on for which of its orbitals are filled.", "By Löwdin's projections, Cl's p orbital along the axis of Vzz holds 1.91 electrons, and the two across it 1.83 each on average. These counts move charge from anions to cations, so they compare only between sites with like neighbours, and to about 0.03 electron. In our tests an imbalance of under 0.2 electron followed the gradient poorly.", "Where the asymmetry is near 1, Vzz's sign and axis say little.", "The remaining notes are on the crystal's structure and ground state.", "The magnetic order is undecided, since the lowest states are too close to rank with confidence. The spins lie 7.1 Å or more apart and hardly couple, so they would be paramagnetic at all but the lowest temperatures.", "The electrons with a U may settle in several states, and this is the lowest that a search found in this cell."]}, "run_times": {"this_property": ["r²SCAN+U single point with electric field gradients (18 atoms, 75 k-points, spin-polarised): 28 s on 16 vCPUs (Intel Xeon).", "r²SCAN+U single point (18 atoms, 75 k-points, spin-polarised): 69 s on 16 vCPUs (Intel Xeon).", "Together these used 26 vCPU-minutes."]}}